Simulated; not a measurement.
{"formula": "Sc3BS6", "space_group": "Cmc2_1", "property": "orbital make-up of the electronic states", "method": {"name": "r²SCAN, with Löwdin's projections of the states", "program": "our DFT code", "known_error": "In our tests on 61 crystals, our DFT code and VASP agreed within 0.05 eV on a centre and 1 point on a share nine times in ten, but another choice of orbitals often changes a share by 10 to 60% of itself, and typically moves a centre by 0.1 eV, or by 0.3 for an early metal's d and 0.7 for a metal's p."}, "notes": ["Our DFT code projects the states on free atoms' orbitals, made orthogonal by Löwdin's method, and our own script averages over energy, so counts and shares are approximate.", "A shell's centre is the mean energy of the middle 80% of its filled states, over all its element's atoms, and its marks are the means around their 10% and 90% points. Its count includes its share of the bonds, so a formally empty shell has one too.", "Energies are from the valence-band top, and states are counted down to −17 eV. A shell may have gaps between its marks, so its centre is a mean and needn't be a level. Weight in a distant band can pull a mark far out, and the centre too.", "The shares of the highest filled and the lowest empty state are means over any states that are degenerate with them. Those within 0.3 eV can differ, since a flatter band nearby can outweigh that state.", "The rest of the states lies in shells that aren't named, such as most elements' outer s, or in no orbital, as between the atoms. Most metals' empty p shells aren't projected on, so their neighbours' counts and shares take in part of that weight.", "The d shell of Sc is wide enough to take in part of the neighbours' states, so its weight in the filled states can be too high.", "The remaining notes are on the crystal's structure and ground state.", "The gap in r²SCAN is typically 20 to 30% too narrow, by our tests."], "values": {"filled_shells": {"Sc 3d": {"electrons_per_atom": 1.6, "centre_eV": null, "lower_mark_eV": null, "upper_mark_eV": -0.7}, "B 2p": {"electrons_per_atom": 2.3, "centre_eV": null, "lower_mark_eV": null, "upper_mark_eV": -2.4}, "S 3p": {"electrons_per_atom": 4.7, "centre_eV": -2.52, "lower_mark_eV": -5.1, "upper_mark_eV": -0.7}}, "shares_within_0.3_eV_of_the_valence_band_top_percent": {"S 3p": 84, "Sc 3d": 13, "B 2p": 1, "the rest": 2}, "shares_within_0.3_eV_of_the_conduction_band_bottom_percent": {"Sc 3d": 82, "S 3p": 7, "B 2p": 1, "the rest": 10}, "shares_of_the_highest_filled_state_percent": {"S 3p": 91, "Sc 3d": 6, "B 2p": 1, "the rest": 2}, "shares_of_the_lowest_empty_state_percent": {"Sc 3d": 84, "S 3p": 4, "B 2p": 1, "the rest": 11}}, "structure": {"cell": {"a": 10.067, "b": 12.442, "c": 5.943}, "sites": [["Sc", "4a", 0, 0.0966, 0], ["Sc", "8b", 0.1825, 0.4002, 0.1074], ["B", "4a", 0, 0.301, 0.6528], ["S", "4a", 0, 0.2912, 0.3291], ["S", "4a", 0, 0.4466, 0.7772], ["S", "8b", 0.1532, 0.237, 0.8007], ["S", "8b", 0.1637, 0.0353, 0.3029]], "relaxed_in": "r²SCAN", "starting_structure": "a calculated one from the Alexandria database"}, "ground_state": {"method": "r²SCAN", "program": "our DFT code", "energy_above_hull_meV_per_atom": 94, "magnetic_order": "none"}, "notes_on_the_results": {"notes": ["Part of Sc 3d lies far down, among the s bands, which pull its lower mark down to −9.2 eV, and can pull its centre too, which comes out at −2.66 eV, so neither is given as a value.", "Part of B 2p lies far down, among the s bands, which pull its lower mark down to −12.7 eV, and can pull its centre too, which comes out at −6.85 eV, so neither is given as a value."]}, "run_times": {"this_property": ["Our DFT code, r²SCAN single point with density of states (20 atoms, 80 k-points, 490-point k-mesh for the density of states): 70 s on 16 vCPUs (AMD EPYC)."]}}